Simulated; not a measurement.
{"formula": "TaNiGe", "space_group": "Pnma", "property": "orbital make-up of the electronic states", "method": {"name": "r²SCAN, with Löwdin's projections of the states", "program": "our DFT code", "known_error": "In our tests on 61 crystals, our DFT code and VASP agreed within 0.05 eV on a centre and 1 point on a share nine times in ten, but another choice of orbitals often changes a share by 10 to 60% of itself, and typically moves a centre by 0.1 eV, or by 0.3 for an early metal's d and 0.7 for a metal's p."}, "notes": ["Our DFT code projects the states on free atoms' orbitals, made orthogonal by Löwdin's method, and our own script averages over energy, so counts and shares are approximate.", "A shell's centre is the mean energy of the middle 80% of its filled states, over all its element's atoms, and its marks are the means around their 10% and 90% points. Its count includes its share of the bonds, so a formally empty shell has one too.", "Energies are from the Fermi level, and states are counted down to −12 eV, or −17 for Ta 5d, Ge 4s and Ge 4p. A shell may have gaps between its marks, so its centre is a mean and needn't be a level. Weight in a distant band can pull a mark far out, and the centre too.", "Densities of states are of both spins, and are converged to about 5%, except beside narrow peaks and in dips. Those at the Fermi level are averaged over about 0.1 eV, so beside a steep edge they take in its tail.", "The rest of the states lies in shells that aren't named, such as most elements' outer s, or in no orbital, as between the atoms. Most metals' empty p shells aren't projected on, so their neighbours' counts and shares take in part of that weight.", "These states are calculated without spin–orbit coupling, which would split Ta 5d."], "structure": {"cell": {"a": 6.26, "b": 3.746, "c": 7.15}, "sites": [["Ta", "4c", 0.0146, 0.25, 0.1763], ["Ni", "4c", 0.1636, 0.25, 0.5738], ["Ge", "4c", 0.2857, 0.25, 0.8866]], "relaxed_in": "r²SCAN", "starting_structure": "a calculated one from the Materials Project"}, "values": {"filled_shells": {"Ta 5d": {"electrons_per_atom": 4.1, "centre_eV": -2.8, "lower_mark_eV": -6.9, "upper_mark_eV": -0.5}, "Ni 3d": {"electrons_per_atom": 8.9, "centre_eV": -2.43, "lower_mark_eV": -4.2, "upper_mark_eV": -0.9}, "Ge 4s": {"electrons_per_atom": 1.3, "centre_eV": -10.17, "lower_mark_eV": -11.6, "upper_mark_eV": -6.3}, "Ge 4p": {"electrons_per_atom": 3.2, "centre_eV": -4.36, "lower_mark_eV": -6.7, "upper_mark_eV": -1.6}}, "states_at_the_fermi_level_per_eV_per_atom": 0.45, "mean_states_per_eV_per_atom_in_ranges_from_the_fermi_level": {"−1.5 to 0 eV": 0.71, "−0.3 to 0 eV": 0.62, "0 to 0.3 eV": 0.43, "0 to 1.5 eV": 0.39}, "shares_at_the_fermi_level_percent": {"Ta 5d": 51, "Ni 3d": 37, "Ge 4p": 8, "Ge 4s": 1, "the rest": 4}, "states_at_the_fermi_level_per_eV_per_atom_of_its_element": {"Ta 5d": 0.69, "Ni 3d": 0.5, "Ge 4s": 0.007, "Ge 4p": 0.11}}, "ground_state": {"method": "r²SCAN", "program": "our DFT code", "energy_above_hull_meV_per_atom": 0, "magnetic_order": "none"}, "notes_on_the_results": {"notes": ["Within 1.5 eV of the Fermi level the density of states, per eV and atom and averaged over about 0.1 eV, is highest (1.07) at −0.95 eV. Within 1.5 eV of the Fermi level it is lowest (0.14) at +0.85 eV."]}, "run_times": {"this_property": ["Our DFT code, r²SCAN single point with density of states (12 atoms, 300 k-points, 1,782-point k-mesh for the density of states): 24 s on 16 vCPUs (AMD EPYC)."]}}